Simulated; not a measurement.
{"formula": "RbSbH2Cl8", "space_group": "P-1", "property": "spin–orbit splittings at the band edges", "method": {"name": "r²SCAN with spin–orbit coupling", "program": "dft", "known_error": "In our tests on 11 semiconductors with no atom heavier than tellurium, r²SCAN's split-off energies were typically 5% under the measured ones (in Carrier and Wei, arXiv:cond-mat/0403409), while its gaps are usually too narrow, and its spin splittings have had only one test against measurement (Sakano et al., arXiv:1205.3005)."}, "notes": ["The bands, and so the gap, were made self-consistent with spin–orbit coupling, with no atom moved.", "The crystal has an inversion, which with time reversal keeps every level twofold, so no band's spins are split.", "Coordinates of k are in the reciprocal axes of the conventional cell.", "The remaining notes are on the crystal's structure and ground state.", "The gap of a halide in r²SCAN+rVV10 is typically 25 to 35% too narrow, by our tests."], "caution": "The crystal's structure or ground state is in some doubt; see the notes after the results.", "values": {"r²SCAN_gap_without_the_coupling_eV": 2.49, "r²SCAN_gap_with_the_coupling_eV": 2.49, "valence_top_at": "zone-boundary point k = (0, 0.5, 0)", "conduction_bottom_at": "Γ", "valence_spin_splitting_meV": 0, "valence_spin_splitting_coefficient_α_eV_Å": 0, "conduction_spin_splitting_meV": 0, "conduction_spin_splitting_coefficient_α_eV_Å": 0}, "structure": {"cell": {"a": 6.144, "b": 6.212, "c": 8.971, "alpha": 76.86, "beta": 77.47, "gamma": 77.49}, "sites": [["Rb", "1a", 0, 0, 0], ["Sb", "1b", 0, 0, 0.5], ["H", "2i", 0.4727, 0.7058, 0.2685], ["Cl", "2i", 0.1711, 0.2101, 0.26], ["Cl", "2i", 0.0816, 0.2495, 0.6389], ["Cl", "2i", 0.3557, 0.7621, 0.5244], ["Cl", "2i", 0.5316, 0.6918, 0.1221]], "relaxed_in": "r²SCAN+rVV10", "starting_structure": "a calculated one from the Alexandria database"}, "ground_state": {"method": "r²SCAN+rVV10", "program": "dft", "energy_above_hull_meV_per_atom": 32, "magnetic_order": "none"}, "notes_on_the_results": {"notes": ["Without the coupling, neither edge is a threefold level that lies clear of the other bands, so no split-off energy is given.", "The remaining notes are on the crystal's structure and ground state.", "The crystal's relaxation moved far from the starting structure."]}, "run_times": {"this_property": ["r²SCAN single point (12 atoms, 32 k-points): 10 s on 4 vCPUs (Intel Xeon).", "r²SCAN single point (12 atoms, 144 k-points): 5 s on 16 vCPUs (AMD EPYC).", "r²SCAN single point with band energies (12 atoms, 32 k-points, bands at 131 k-points): 6 s on 16 vCPUs (AMD EPYC).", "r²SCAN single point with band energies (12 atoms, 32 k-points, bands at 29 k-points): 16 s on 4 vCPUs (Intel Xeon).", "r²SCAN+SOC single point with band energies (12 atoms, 32 k-points, with a search for the band edges over many further k-points): 9 s on 16 vCPUs (AMD EPYC).", "Together these used 7.1 vCPU-minutes."]}}